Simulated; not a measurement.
{"material": "amorphous SiO₂/largely crystalline HfO₂ with an oxide layer of Bi, at 3.6×10¹⁴ cations/cm²", "family": "thinner and thicker dipole layers between amorphous silica and largely crystalline hafnia", "design": {"dopant": "Bi", "codopant": null, "share": 50, "cations": 4}, "added_cations_1e14_per_cm2": {"Bi": 3.63}, "method": "Learned potentials made this structure. NEP89 quenched the two films, and PET-MAD relaxed them, and then, with every mass set to 25 u, melted the middle of the stack at 5000 K, held it at 3200 K for 4.5 ps, cooled it to 1400 K in 9 ps and then to 100 K, and relaxed it. r²SCAN at 500 eV (PAW, Γ point, dipole correction) then relaxed it for up to 12 steps, towards 0.12 eV/Å. Atoms tagged 0 stayed where the potentials put them, and those tagged 2 moved as one body. The undoped stacks' and crystalline oxides' values were calculated beforehand in the DFT code, with the same PAW files. A threshold shift is the vacuum step of a blank, which is the same stack with a layer of HfO₂, less this stack's. The blank's layer has as many cations as this one. What HSE06 adds to the blank is taken from a blank with eight. No cell was tested for whether bonds still join the silica to the hafnia.", "check_against_measurements": "At this dose the method failed its check. With La, Al and Y, mean shifts from the blank were 0.165 V off, where predicting no shift gives 0.166, though the three came out in the measured order. From the stack with no layer, which wasn't the check's zero, they were 0.05 V off. The measured values were interpolated or scaled from other doses, and the other elements and quantities are unchecked at this one. No measured shift was compared for Bi.", "limits": "There is no silicon channel, gate metal or fixed charge, and the layer was put at the interface by hand. The potentials have no explicit long-range electrostatics. PET-MAD's energies favour large dipoles more than r²SCAN's do, so it probably exaggerates differences between layers. The slab's free faces can set its gap. The melt's height is fixed by an assumed volume for each oxide, which the added thickness mostly repeats.", "note": "This is one small glass. Its step scatters from glass to glass by 0.6 to 1.2 V, depending on the layer, so only the mean of many is a prediction. A state's shares are as the DFT code divides it among the atoms, and another division would give other shares.", "zero_of_the_shifts": "The blank only adds HfO₂ to HfO₂, which should shift nothing, yet its vacuum step lies 0.21 ± 0.05 V from that of the stack with no layer, for an unknown cause. So the zero of these shifts is unsure by about that much, and those from the blank were mostly more negative than the measured ones.", "threshold_shift_of_all_cells_V": {"mean": -0.483, "standard_error": 0.069, "cells": 128, "mean_from_the_stack_with_no_layer": -0.269}, "r2SCAN": {"vacuum_step_hafnia_less_silica_eV": 0.812, "slab_gap_eV": 3.2, "highest_filled_state_shares": {"O": 0.8, "Si": 0.01, "Hf": 0.05, "Bi": 0.14}, "lowest_empty_state_shares": {"O": 0.66, "Si": 0.33, "Hf": 0.0, "Bi": 0.01}, "threshold_shift_V": -1.497, "largest_force_left_eV_per_angstrom": 0.1, "dopants": {"Bi": {"effective_coordination_number": 3.99, "oxygen_bond_angstrom": 2.191, "share_of_its_oxygens_on_Si": 0.33, "share_of_its_oxygens_on_Hf": 0.72}}, "Si_O_Si_bridges": 40, "oxygens_on_one_Si": 15, "O_O_bonds": 0}, "structure_from_the_learned_potentials": {"cell_angstrom": [10.5, 10.5, 28.0], "elements": "O O O Si O Si Si Si O O O O O O Si O Si Si O O O O O O Si O Si O O Si Si Si O Si O O O Si Si O O O O O O O O Si O O O Si O Si O O O O O O Si O Si O Si O Si O Si O Si O O O O O O O Hf O O O O O O Hf Hf Hf O Hf O Hf O O Hf O O O O O O O O O O Hf O O Hf O O O O Hf O Hf Hf O O O O Hf O Hf O O Hf O O O Hf Hf O O Hf Hf Hf Hf O Hf Hf O O Hf Bi O O O Bi O O Bi O Bi", "tags": "1010001111111110011110001100010101011111001110111010111000000010011100001121121121221222111112221212112112221122111122222121122111112122222122211111111111", "positions_angstrom": [[7.497, 8.199, 11.698], [4.009, 0.845, 5.704], [1.923, 1.916, 11.542], [4.506, 9.771, 5.819], [3.148, 3.468, 6.171], [2.521, 4.906, 6.768], [2.873, 5.33, 9.677], [9.169, 2.948, 9.226], [8.832, 9.438, 14.491], [0.349, 3.992, 12.414], [9.828, 1.58, 12.09], [6.508, 8.116, 15.555], [1.394, 5.715, 10.056], [9.332, 6.395, 10.645], [6.678, 2.316, 14.584], [4.399, 2.02, 8.064], [7.486, 9.611, 6.01], [4.622, 3.044, 9.337], [7.208, 3.492, 15.537], [3.109, 3.705, 10.018], [7.669, 0.292, 11.497], [7.993, 0.663, 5.869], [10.472, 0.589, 6.254], [8.596, 8.468, 5.596], [7.504, 9.449, 10.643], [6.759, 5.96, 10.722], [9.773, 7.464, 6.152], [3.448, 8.718, 5.108], [9.188, 4.302, 8.281], [3.288, 2.783, 11.508], [3.411, 1.947, 6.767], [7.99, 6.609, 11.573], [0.634, 7.739, 5.262], [0.432, 2.651, 11.557], [2.069, 1.305, 7.425], [9.022, 7.915, 16.856], [0.76, 6.789, 12.472], [9.707, 8.851, 15.717], [0.406, 6.72, 10.916], [8.088, 2.739, 10.463], [2.666, 6.396, 6.06], [0.243, 10.16, 8.649], [8.709, 9.072, 9.661], [5.54, 4.387, 9.142], [3.367, 3.676, 12.782], [9.349, 5.873, 6.079], [6.104, 9.669, 9.823], [1.68, 7.8, 18.145], [0.635, 8.15, 10.183], [8.902, 1.745, 8.147], [4.663, 2.192, 10.754], [9.834, 4.478, 6.793], [4.069, 6.166, 10.357], [8.233, 1.777, 11.815], [0.113, 2.889, 9.96], [1.863, 9.152, 6.948], [10.144, 7.732, 7.729], [6.03, 9.548, 5.238], [9.42, 3.087, 5.988], [0.948, 4.583, 6.942], [9.185, 1.55, 6.547], [3.348, 5.159, 8.125], [5.563, 6.031, 9.671], [7.209, 9.273, 7.573], [2.166, 7.961, 5.834], [7.497, 2.298, 13.14], [10.148, 8.728, 9.037], [8.296, 6.02, 13.01], [1.078, 0.036, 7.309], [4.611, 9.432, 7.417], [5.838, 8.989, 8.371], [5.655, 7.423, 8.76], [9.958, 5.246, 16.762], [5.418, 4.43, 19.153], [1.756, 4.28, 22.84], [4.563, 4.94, 15.253], [8.216, 7.706, 19.14], [4.194, 0.771, 22.89], [1.442, 0.746, 16.853], [6.86, 0.848, 15.386], [1.791, 2.534, 20.883], [0.458, 8.099, 14.989], [1.754, 0.78, 22.836], [7.007, 7.775, 22.841], [2.696, 0.758, 18.468], [5.632, 4.274, 21.367], [0.384, 4.277, 21.364], [8.3, 6.023, 22.464], [4.662, 6.816, 17.122], [9.474, 2.585, 18.835], [5.002, 9.618, 17.256], [4.209, 6.083, 18.899], [5.106, 2.274, 14.252], [4.197, 4.273, 22.891], [5.632, 0.772, 21.368], [9.445, 0.776, 22.892], [2.529, 2.614, 16.447], [1.793, 9.525, 20.882], [10.185, 10.064, 16.768], [9.448, 4.275, 22.89], [10.129, 0.68, 19.271], [8.237, 4.252, 18.923], [9.763, 2.528, 21.074], [1.948, 4.869, 15.194], [1.96, 0.252, 15.038], [8.298, 9.523, 22.466], [9.768, 9.528, 21.077], [4.515, 2.523, 21.077], [9.286, 9.344, 18.638], [0.234, 4.292, 19.14], [7.042, 6.026, 20.881], [9.766, 6.026, 21.071], [5.419, 7.845, 19.272], [3.329, 6.447, 15.655], [7.241, 5.948, 17.427], [1.173, 4.319, 17.108], [8.297, 2.525, 22.467], [4.517, 9.522, 21.074], [7.043, 9.52, 20.883], [7.007, 4.277, 22.837], [1.756, 7.774, 22.834], [6.227, 0.769, 17.431], [1.793, 6.022, 20.878], [9.097, 5.997, 18.421], [2.909, 7.691, 19.217], [4.517, 6.023, 21.074], [0.381, 0.779, 21.367], [7.536, 9.825, 17.875], [5.222, 0.724, 19.264], [0.184, 2.437, 17.234], [3.854, 9.598, 18.845], [3.564, 3.386, 14.818], [9.448, 7.773, 22.887], [5.217, 2.574, 17.186], [0.384, 7.774, 21.362], [5.635, 7.772, 21.367], [3.048, 6.022, 22.463], [3.047, 2.524, 22.465], [4.197, 7.772, 22.891], [6.785, 3.946, 17.484], [3.048, 9.522, 22.465], [7.04, 2.523, 20.884], [7.004, 0.774, 22.837], [6.629, 7.904, 17.52], [10.237, 5.492, 13.89], [1.76, 6.638, 17.052], [2.881, 4.744, 18.196], [7.732, 2.082, 17.918], [1.766, 9.145, 13.694], [2.093, 9.214, 17.502], [0.282, 7.769, 19.004], [3.694, 2.68, 18.767], [3.275, 7.902, 14.372], [6.788, 9.474, 14.144]]}, "structure_after_r2SCAN": {"cell_angstrom": [10.5, 10.5, 28.0], "elements": "O O O Si O Si Si Si O O O O O O Si O Si Si O O O O O O Si O Si O O Si Si Si O Si O O O Si Si O O O O O O O O Si O O O Si O Si O O O O O O Si O Si O Si O Si O Si O Si O O O O O O O Hf O O O O O O Hf Hf Hf O Hf O Hf O O Hf O O O O O O O O O O Hf O O Hf O O O O Hf O Hf Hf O O O O Hf O Hf O O Hf O O O Hf Hf O O Hf Hf Hf Hf O Hf Hf O O Hf Bi O O O Bi O O Bi O Bi", "tags": "1010001111111110011110001100010101011111001110111010111000000010011100001121121121221222111112221212112112221122111122222121122111112122222122211111111111", "positions_angstrom": [[7.527, 8.173, 11.666], [4.009, 0.845, 5.704], [2.035, 1.83, 11.432], [4.506, 9.771, 5.819], [3.148, 3.468, 6.171], [2.521, 4.906, 6.768], [2.907, 5.312, 9.684], [9.24, 2.944, 9.211], [8.937, 9.445, 14.316], [0.418, 3.879, 12.339], [9.966, 1.429, 11.901], [6.646, 8.071, 15.372], [1.415, 5.686, 9.998], [9.364, 6.391, 10.59], [6.872, 2.334, 14.465], [4.399, 2.02, 8.064], [7.486, 9.611, 6.01], [4.678, 3.049, 9.318], [7.423, 3.51, 15.396], [3.181, 3.694, 10.008], [7.703, 0.286, 11.442], [7.993, 0.663, 5.869], [10.472, 0.589, 6.254], [8.596, 8.468, 5.596], [7.527, 9.427, 10.624], [6.8, 5.939, 10.714], [9.773, 7.464, 6.152], [3.448, 8.718, 5.108], [9.188, 4.302, 8.281], [3.374, 2.727, 11.471], [3.411, 1.947, 6.767], [8.046, 6.583, 11.563], [0.634, 7.739, 5.262], [0.543, 2.564, 11.46], [2.069, 1.305, 7.425], [9.179, 7.931, 16.674], [0.85, 6.731, 12.406], [9.837, 8.883, 15.538], [0.44, 6.691, 10.875], [8.188, 2.744, 10.444], [2.666, 6.396, 6.06], [0.243, 10.16, 8.649], [8.717, 9.044, 9.628], [5.579, 4.394, 9.096], [3.43, 3.617, 12.737], [9.349, 5.873, 6.079], [6.114, 9.662, 9.818], [1.884, 7.834, 17.936], [0.684, 8.128, 10.143], [8.902, 1.745, 8.147], [4.753, 2.172, 10.707], [9.834, 4.478, 6.793], [4.104, 6.142, 10.364], [8.375, 1.729, 11.745], [0.221, 2.855, 9.857], [1.863, 9.152, 6.948], [10.144, 7.732, 7.729], [6.03, 9.548, 5.238], [9.42, 3.087, 5.988], [0.948, 4.583, 6.942], [9.185, 1.55, 6.547], [3.348, 5.159, 8.125], [5.598, 6.026, 9.678], [7.209, 9.273, 7.573], [2.166, 7.961, 5.834], [7.744, 2.319, 13.071], [10.167, 8.719, 9.043], [8.403, 6.0, 12.982], [1.078, 0.036, 7.309], [4.611, 9.432, 7.417], [5.838, 8.989, 8.371], [5.655, 7.423, 8.76], [10.197, 5.275, 16.569], [5.664, 4.463, 18.962], [2.081, 4.294, 22.647], [4.788, 4.95, 15.073], [8.432, 7.708, 18.96], [4.52, 0.784, 22.697], [1.6, 0.757, 16.717], [7.035, 0.864, 15.246], [2.116, 2.547, 20.691], [0.586, 8.118, 14.818], [2.08, 0.794, 22.644], [7.332, 7.788, 22.648], [2.912, 0.785, 18.305], [5.957, 4.288, 21.174], [0.709, 4.29, 21.172], [8.626, 6.037, 22.272], [4.874, 6.801, 16.97], [9.683, 2.582, 18.679], [5.175, 9.643, 17.079], [4.399, 6.105, 18.757], [5.316, 2.289, 14.055], [4.522, 4.286, 22.698], [5.957, 0.786, 21.175], [9.77, 0.789, 22.7], [2.703, 2.61, 16.326], [2.118, 9.538, 20.69], [10.336, 10.089, 16.575], [9.773, 4.288, 22.697], [10.406, 0.684, 19.056], [8.487, 4.269, 18.732], [10.089, 2.541, 20.882], [2.167, 4.865, 15.034], [2.118, 0.282, 14.882], [8.624, 9.536, 22.273], [10.094, 9.542, 20.884], [4.841, 2.536, 20.884], [9.477, 9.358, 18.474], [0.499, 4.28, 18.95], [7.367, 6.039, 20.688], [10.092, 6.039, 20.878], [5.651, 7.849, 19.089], [3.555, 6.451, 15.489], [7.487, 5.949, 17.229], [1.39, 4.309, 16.97], [8.623, 2.538, 22.275], [4.842, 9.535, 20.882], [7.368, 9.533, 20.691], [7.332, 4.29, 22.644], [2.082, 7.787, 22.641], [6.433, 0.775, 17.273], [2.118, 6.035, 20.685], [9.325, 6.027, 18.235], [3.116, 7.724, 19.003], [4.842, 6.036, 20.882], [0.706, 0.792, 21.174], [7.727, 9.822, 17.698], [5.452, 0.741, 19.088], [0.338, 2.457, 17.041], [4.059, 9.626, 18.69], [3.794, 3.372, 14.752], [9.774, 7.787, 22.694], [5.408, 2.589, 16.971], [0.709, 7.788, 21.169], [5.96, 7.786, 21.175], [3.373, 6.036, 22.27], [3.372, 2.538, 22.273], [4.522, 7.786, 22.698], [7.002, 3.965, 17.339], [3.374, 9.535, 22.272], [7.366, 2.537, 20.692], [7.329, 0.787, 22.644], [6.835, 7.886, 17.342], [10.37, 5.428, 13.861], [1.986, 6.673, 16.848], [3.11, 4.773, 18.001], [7.93, 2.086, 17.774], [1.93, 9.156, 13.574], [2.257, 9.264, 17.321], [0.494, 7.774, 18.797], [3.927, 2.686, 18.609], [3.464, 7.923, 14.215], [6.879, 9.494, 14.027]]}, "run_times": ["melt and quench of 2 cells with the learned potential PET-MAD, 64 runs (154 atoms): 1,754 to 5,091 s each on 4 vCPUs (AMD EPYC, Intel Xeon).", "r²SCAN relaxation, 128 runs (154 atoms): 95 to 1,143 s each on 16 vCPUs (AMD EPYC, Intel Xeon).", "HSE06 single point, 4 runs (154 atoms): 344 to 1,081 s each on 16 vCPUs (AMD EPYC, Intel Xeon)."]}